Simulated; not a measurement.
{"material": "amorphous Ge₁₅Te₄₆Se₃₉", "family": "infrared chalcogenide glasses", "design": {"base": "Te", "second": "Ge", "second_percent": 15, "third": "Se", "third_percent": 39, "fourth": null, "fourth_percent": 0}, "nominal_atomic_percent": {"Ge": 15.0, "Se": 39.0, "Te": 46.0}, "method": "One cell of this glass, which learned potentials quenched from the melt and DFT then relaxed. One cell's values scatter about the glass's. The melts were cooled under a load, which was chosen to bring six trial glasses near their measured densities. So fast a quench leaves more disorder than a real glass has, and the composition may really crystallise or unmix. The cells were relaxed in r²SCAN+rVV10 at one k-point, without spin, first by VASP and then more tightly by our DFT code, which moved this cell's atoms by up to 0.25 Å. The density, the neighbours, the spectrum and HSE06's levels are our DFT code's, of the cells as it left them. The moduli, the formation energy and any dielectric constant are VASP's, of the cells as VASP had left them. A cell counts as relaxed if no force is over 0.15 eV/Å. A learned potential proposes how the ions follow a strain or a field, and directions in which it slides are pinned. That can leave one cell's modulus a fifth too high. The moduli are Voigt's averages, an upper bound. Neighbours are counted within 0.4 Å of the sum of their covalent radii but not across four-membered rings, and their means are over the atoms. The mean bond length averages each kind of bond's median. The formation energy is from the elements' crystals and molecules, whose runs had their own cutoff and k-meshes, with no correction. The electrons' responses are plain r²SCAN's. The spectrum is our DFT code's, of independent electrons on a 2×2×2 mesh, with the empty bands raised by HSE06's shift. Tauc's line is fitted where α is 100,000 to 400,000 per cm. The index is at 1550 nm, from that spectrum alone. The index leaves out the defects' absorption, below the Tauc gap or under 0.25 eV in r²SCAN. From that cut up to the foot of the range of Tauc's fit, or to 0.2 eV above the cut if that is higher, ε₂ is capped by a curve of Tauc's form, (1 − cut/E)², which is scaled to meet the spectrum there, so that ε₂ falls to zero with no step. That shape is a choice. The cut, and the share of ε₂ that the cap keeps, are the whole glass's. A nearly gapless cell's index can be a fifth from the others'. In plain r²SCAN this cell's gap is 0.31 eV at Γ, but 0.19 eV on the spectrum's mesh, so a gap at Γ overstates its band gap.", "check_against_measurements": {"summary": "Against measurements on chalcogenide films and glasses, this method's mean error, and its root-mean-square error in a change, were: density 3% low and 4% (32 cases, and 1 with no value); Young's modulus 14% low and 20% (32 cases); index 7% high and 11% (18 cases); dielectric constant κ 4% high and 24% (8 cases, and 2 with no value); Tauc gap 22% low and 29% (27 cases). Over amorphous materials of all sorts, they were 1% high and 2% for 50 bond lengths, and 1% high and 13% for 53 coordination numbers. Between like materials the Tauc gap did no better than predicting no change. There were too few cases to judge dielectric constant κ. No formation energy or thermal conductivity was compared. The check didn't have the cap on the spectrum, or our DFT code's relaxation, spectra and levels, so the errors with those are untested.", "properties": {"density": {"bar": "met", "least_change_taken_as_resolved": "10%"}, "Young's modulus": {"bar": "missed, with an error in a change of 20%, against a bar of 13% and 44% for predicting no change", "least_change_taken_as_resolved": "22%"}, "refractive index": {"bar": "missed, with an error in a change of 11%, against a bar of 3.5% and 22% for predicting no change", "least_change_taken_as_resolved": "13%"}, "mean bond length": {"bar": "missed, with an error in a change of 2.7% among films, against a bar of 2% and 22% for predicting no change", "least_change_taken_as_resolved": "4%"}, "mean coordination number": {"bar": "missed, with an error in a change of 13% (15% among films), against a bar of 10% and 69% for predicting no change", "least_change_taken_as_resolved": "17%"}}, "failed": {"Tauc gap, between like materials": "an error in a change of 29%, against a bar of 9% and 24% for predicting no change"}}, "atoms_in_the_cell": {"Ge": 15, "Se": 39, "Te": 46}, "density_g_per_cm3": 5.044, "youngs_modulus_gpa": null, "mean_coordination": 2.34, "mean_bond_length_angstrom": 2.557, "formation_energy_ev_per_atom": -0.02, "refractive_index": 3.449, "tauc_gap_ev": 0.968, "bulk_modulus_gpa": null, "shear_modulus_gpa": null, "hse06_gap_between_levels_at_gamma_ev": 0.472, "failures": ["It gave no response to a field. The electrons didn't reach self-consistency."], "structure_from_the_learned_potential": {"cubic_cell_side_angstrom": 14.882, "positions_angstrom": {"Ge": [[8.943, 12.917, 12.521], [4.861, 6.166, 5.677], [0.917, 12.252, 2.076], [10.237, 9.382, 13.446], [10.75, 3.642, 7.238], [6.035, 5.558, 11.368], [9.113, 1.331, 14.707], [5.509, 7.596, 9.107], [12.214, 14.165, 13.079], [3.477, 4.815, 13.74], [4.345, 3.787, 6.394], [7.53, 2.137, 6.337], [9.263, 4.283, 10.457], [10.898, 3.918, 12.936], [6.043, 3.806, 3.459]], "Se": [[9.236, 5.197, 8.247], [5.499, 6.138, 3.352], [12.478, 10.079, 3.773], [7.95, 3.946, 4.847], [13.108, 3.988, 13.784], [7.502, 11.898, 10.878], [7.358, 7.383, 10.628], [3.234, 4.278, 1.175], [3.245, 14.76, 6.655], [10.249, 5.935, 11.846], [10.637, 2.444, 11.079], [10.871, 13.454, 11.273], [6.87, 0.264, 5.069], [12.274, 13.887, 6.695], [4.193, 5.762, 9.876], [9.605, 11.582, 14.398], [2.957, 7.546, 5.824], [7.853, 0.168, 13.014], [11.102, 4.105, 4.924], [5.519, 5.986, 13.673], [3.784, 3.01, 12.222], [3.174, 11.814, 2.795], [11.351, 0.57, 0.033], [7.139, 3.486, 11.166], [4.287, 2.532, 4.388], [8.852, 7.877, 14.679], [9.428, 9.027, 8.002], [12.799, 3.902, 8.409], [8.053, 1.118, 1.961], [9.575, 1.553, 7.475], [13.837, 0.709, 12.07], [13.36, 12.382, 14.088], [9.898, 9.617, 11.162], [5.909, 2.865, 7.934], [6.53, 7.259, 6.97], [5.991, 10.432, 0.659], [9.154, 3.687, 14.504], [1.379, 5.93, 13.514], [6.364, 2.716, 1.36]], "Te": [[0.642, 13.808, 0.015], [12.855, 4.528, 1.408], [10.457, 11.588, 4.57], [1.116, 8.452, 2.927], [0.656, 8.578, 10.364], [12.376, 6.479, 8.657], [6.265, 13.854, 9.855], [12.907, 11.583, 7.62], [11.141, 0.909, 3.869], [4.701, 12.377, 13.582], [3.687, 9.479, 1.914], [10.089, 11.471, 8.324], [0.055, 2.514, 4.844], [10.779, 13.417, 2.49], [12.601, 9.42, 10.674], [7.708, 11.028, 2.484], [2.636, 12.552, 7.59], [14.852, 13.488, 4.203], [1.736, 5.544, 4.728], [1.096, 11.776, 11.459], [12.414, 8.252, 5.646], [13.542, 5.046, 4.882], [10.073, 8.699, 1.876], [0.061, 7.164, 7.957], [14.692, 10.098, 1.168], [8.386, 13.399, 6.343], [9.611, 8.271, 5.564], [1.891, 3.771, 7.253], [0.7, 5.727, 11.055], [12.712, 8.39, 13.409], [6.246, 11.687, 6.642], [3.595, 13.327, 11.114], [1.576, 2.381, 0.71], [0.659, 11.396, 5.876], [1.897, 9.684, 13.161], [12.597, 7.332, 1.441], [3.022, 0.205, 1.653], [4.436, 9.954, 9.508], [5.165, 14.808, 14.748], [6.623, 9.709, 4.685], [1.386, 2.72, 11.392], [14.13, 13.849, 10.154], [14.294, 0.43, 7.781], [2.335, 1.334, 8.869], [4.479, 9.255, 12.152], [13.602, 1.395, 2.66]]}}, "structure_relaxed_by_dft": {"cubic_cell_side_angstrom": 14.896, "positions_angstrom": {"Ge": [[8.956, 13.074, 12.547], [4.974, 6.028, 5.81], [0.756, 12.118, 1.882], [10.033, 9.595, 13.506], [10.942, 3.652, 7.321], [6.066, 5.548, 11.401], [9.347, 1.453, 14.642], [5.58, 7.62, 9.125], [12.339, 14.378, 12.855], [3.552, 4.866, 13.914], [4.542, 3.641, 6.493], [7.821, 2.035, 6.384], [9.278, 4.351, 10.424], [10.969, 4.074, 12.875], [6.239, 3.703, 3.551]], "Se": [[9.326, 5.209, 8.188], [5.651, 6.023, 3.5], [12.7, 10.013, 3.948], [8.235, 3.776, 4.823], [13.182, 4.262, 13.725], [7.342, 12.11, 11.02], [7.365, 7.421, 10.715], [3.391, 4.096, 1.279], [2.534, 14.723, 6.714], [10.258, 6.056, 11.754], [10.667, 2.532, 11.074], [10.848, 13.581, 11.205], [7.57, 0.159, 4.93], [12.016, 13.611, 6.283], [4.322, 5.719, 9.782], [9.59, 11.79, 14.501], [2.986, 7.316, 5.952], [7.943, 0.279, 13.113], [11.46, 4.045, 5.079], [5.601, 6.022, 13.717], [3.79, 3.148, 12.27], [2.907, 11.385, 2.701], [11.603, 0.716, 14.792], [7.2, 3.506, 11.224], [4.474, 2.434, 4.466], [8.649, 7.967, 14.59], [9.52, 8.881, 8.21], [12.949, 3.972, 8.58], [8.349, 1.191, 1.914], [9.792, 1.553, 7.666], [13.848, 0.838, 11.587], [13.612, 12.551, 13.637], [9.695, 9.979, 11.254], [6.104, 2.611, 7.951], [6.558, 7.376, 6.969], [5.844, 10.137, 0.523], [9.263, 3.805, 14.484], [1.482, 6.025, 13.778], [6.497, 2.638, 1.418]], "Te": [[0.738, 13.855, 14.779], [12.805, 4.474, 1.333], [10.566, 11.421, 4.402], [0.607, 8.11, 2.398], [0.532, 9.004, 10.503], [12.492, 6.541, 8.672], [5.838, 14.01, 10.159], [12.774, 11.491, 7.704], [11.329, 0.808, 4.007], [4.993, 12.255, 14.071], [3.181, 9.06, 1.713], [10.037, 11.348, 8.42], [0.315, 2.42, 4.893], [10.922, 13.383, 2.496], [12.635, 9.683, 10.866], [7.484, 10.977, 2.286], [2.035, 12.401, 7.472], [14.812, 13.415, 4.027], [1.932, 5.852, 4.125], [1.95, 12.305, 11.128], [12.478, 8.152, 5.914], [14.109, 4.978, 4.945], [9.639, 8.19, 1.992], [0.225, 7.204, 8.17], [14.322, 10.2, 0.802], [7.658, 13.08, 6.532], [9.742, 8.157, 5.733], [2.082, 3.665, 7.423], [0.95, 5.998, 11.239], [12.404, 8.398, 13.438], [5.305, 11.764, 5.934], [3.713, 14.303, 11.925], [1.767, 2.167, 0.681], [0.272, 11.107, 5.578], [1.98, 10.305, 13.051], [12.263, 7.187, 1.643], [2.976, 0.094, 2.031], [4.46, 9.943, 9.495], [5.379, 14.409, 0.77], [6.484, 9.718, 4.485], [1.36, 3.118, 11.499], [14.0, 13.911, 9.735], [13.544, 0.517, 7.471], [2.095, 1.381, 8.955], [4.397, 9.143, 12.146], [13.796, 1.342, 2.737]]}}, "structure_as_vasp_had_left_it": {"cubic_cell_side_angstrom": 14.9, "positions_angstrom": {"Ge": [[8.96, 13.069, 12.549], [4.946, 6.069, 5.798], [0.745, 12.134, 1.884], [10.034, 9.585, 13.501], [10.928, 3.634, 7.298], [6.062, 5.536, 11.399], [9.341, 1.454, 14.652], [5.59, 7.627, 9.131], [12.336, 14.378, 12.859], [3.546, 4.866, 13.923], [4.511, 3.681, 6.48], [7.777, 2.068, 6.369], [9.277, 4.341, 10.421], [10.978, 4.067, 12.872], [6.219, 3.749, 3.532]], "Se": [[9.33, 5.203, 8.183], [5.623, 6.069, 3.481], [12.721, 9.998, 3.957], [8.197, 3.836, 4.833], [13.191, 4.249, 13.729], [7.352, 12.1, 11.019], [7.379, 7.404, 10.717], [3.378, 4.103, 1.289], [2.577, 14.705, 6.729], [10.259, 6.052, 11.752], [10.673, 2.523, 11.069], [10.85, 13.579, 11.203], [7.417, 0.218, 4.91], [12.029, 13.611, 6.299], [4.314, 5.732, 9.783], [9.597, 11.781, 14.501], [2.968, 7.373, 5.945], [7.94, 0.267, 13.126], [11.443, 4.027, 5.048], [5.607, 6.008, 13.721], [3.789, 3.145, 12.28], [2.885, 11.403, 2.74], [11.591, 0.688, 14.811], [7.197, 3.491, 11.219], [4.452, 2.475, 4.447], [8.636, 7.983, 14.609], [9.533, 8.823, 8.191], [12.946, 3.939, 8.548], [8.348, 1.225, 1.927], [9.753, 1.543, 7.634], [13.843, 0.847, 11.599], [13.627, 12.555, 13.628], [9.708, 9.97, 11.246], [6.081, 2.676, 7.95], [6.562, 7.38, 6.966], [5.831, 10.158, 0.575], [9.266, 3.807, 14.478], [1.48, 6.034, 13.784], [6.484, 2.653, 1.41]], "Te": [[0.752, 13.865, 14.774], [12.812, 4.477, 1.335], [10.592, 11.414, 4.441], [0.596, 8.112, 2.391], [0.545, 8.998, 10.505], [12.501, 6.518, 8.68], [5.86, 14.006, 10.154], [12.791, 11.486, 7.703], [11.312, 0.797, 3.982], [4.993, 12.259, 14.084], [3.184, 9.082, 1.748], [10.021, 11.292, 8.38], [0.31, 2.415, 4.893], [10.909, 13.359, 2.5], [12.641, 9.669, 10.862], [7.498, 11.001, 2.314], [2.019, 12.393, 7.49], [14.801, 13.438, 4.03], [1.909, 5.864, 4.151], [1.957, 12.289, 11.128], [12.508, 8.129, 5.933], [14.077, 4.97, 4.946], [9.647, 8.286, 1.991], [0.236, 7.181, 8.17], [14.321, 10.207, 0.797], [7.875, 13.134, 6.456], [9.769, 8.092, 5.712], [2.051, 3.662, 7.417], [0.949, 5.992, 11.24], [12.407, 8.377, 13.453], [5.499, 11.757, 6.091], [3.725, 14.295, 11.917], [1.755, 2.17, 0.682], [0.269, 11.097, 5.57], [1.982, 10.29, 13.06], [12.268, 7.2, 1.63], [2.972, 0.092, 2.03], [4.496, 9.962, 9.525], [5.384, 14.428, 0.766], [6.534, 9.718, 4.53], [1.358, 3.11, 11.505], [14.023, 13.921, 9.754], [13.56, 0.523, 7.487], [2.123, 1.367, 8.95], [4.411, 9.127, 12.169], [13.797, 1.334, 2.725]]}}, "notes_on_the_results": {"why_null": "Values of youngs_modulus_gpa, bulk_modulus_gpa and shear_modulus_gpa that aren't known to be sound are left out."}, "run_times": ["melt and quench on a learned NEP in LAMMPS, and an anneal on PET-MAD-S 1.6, 6 runs (100 atoms): 957 to 1,253 s each on 4 vCPUs (AMD EPYC).", "r²SCAN+rVV10 relaxation in our DFT code, 6 runs (100 atoms): 125 to 195 s each on 8 vCPUs (AMD EPYC).", "r²SCAN optical spectrum and HSE06 levels in our DFT code, 6 runs (100 atoms): 138 to 165 s each on 16 vCPUs (AMD EPYC, Intel Xeon)."]}